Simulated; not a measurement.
{"formula": "Ca2FeRh2", "space_group": "Immm", "property": "magnetocrystalline anisotropy and orbital moments", "method": {"name": "r²SCAN with spin–orbit coupling, in the projected form, by second variation, summed by tetrahedra", "program": "dft", "known_error": "On 20 ferromagnetic metals in our tests, given their measured structures and orders, it had the measured easy direction for 16 and the anisotropy constant within a factor of two for 10, but another order can reverse its sign. r²SCAN has no unique form for spins that can tilt. On 60 random magnets with small cells, in the DFT code but with smearing, older PAW data and coarser k-meshes, the spin–orbit part in its multicollinear form, which we trust less, differed from the projected form's by a median of 21%, and had the other sign for 6. In the projected form, second variation came within 10% of self-consistent runs for 56 of the 58 of those that had both."}, "notes": ["The anisotropy is for 0 K, and includes the dipolar energy. We haven't tested the orbital moments against measurements.", "The remaining notes are on the crystal's structure and ground state.", "r²SCAN puts the magnetic metals Cr, Fe and Co too low in energy beside many of their compounds, so one that has been made can seem unstable, most of all where that element is among its competing phases.", "A non-collinear magnetic order, of which none was calculated, may be lower.", "r²SCAN can give a metal moments that are too large, or that the real one lacks, and can choose the wrong order."], "structure": {"cell": {"a": 3.983, "b": 5.611, "c": 8.927}, "sites": [["Ca", "4i", 0, 0, 0.2932], ["Fe", "2b", 0, 0.5, 0.5], ["Rh", "4g", 0, 0.2633, 0]], "relaxed_in": "r²SCAN", "starting_structure": "a calculated one from the Alexandria database"}, "values": {"anisotropy_constant_MJ_per_m3": 0.57, "anisotropy_energy_meV_per_magnetic_atom": 0.36, "easy_axis": "c", "hard_axis": "[1 −0.03 0]", "direction_is_clear_of_the_k_point_error": true, "orbital_moments_μB": {"spins along c": {"Fe": 0.048}, "spins along [0.05 1 0]": {"Fe": 0.068}}}, "ground_state": {"method": "r²SCAN", "program": "dft", "energy_above_hull_meV_per_atom": 19, "magnetic_order": "antiferromagnetic"}, "notes_on_the_results": {"notes": ["In the calculated order, spins are opposed in all of the Fe–Fe pairs at 3.98 Å and in all at 5.61 Å. The real crystal's pattern can be another.", "Spin–orbit coupling is added to the collinear state by second variation. In r²SCAN the spin moments within atomic spheres are Fe ±3.09 μB.", "The easiest direction is c. Spins along [0.05 1 0] cost 0.355 meV per magnetic atom more, and along [1 −0.03 0], the hardest, 0.615. The barrier between the first two is K = 0.57 MJ/m³, to within about 0.01 from the k-points and how they are summed. The order has less symmetry than the crystal, and this is for the domain whose spins are reversed by the shortest step along [1 −1 1] and kept by that along [111].", "In meV per magnetic atom, the energy along [0.05 1 0] less that along c is made of +0.328 from spin–orbit coupling in second variation with smearing, +0.017 from removing the smearing and +0.010 from the dipolar fields between the atoms (without a sample's shape). Half the change in each element's spin–orbit energy is Ca +0.004, Fe −0.266, Rh +0.558. That splits what two elements cause together equally between them, and would add up to the first part if second order were exact.", "Orbital moments are means over a site's atoms, projected on orthogonalised (Löwdin) atomic orbitals, in second variation, and positive where parallel to the atom's spin.", "The dipolar part is summed over the spin density of the run without spin–orbit coupling. It leaves out each atom's field on itself, taking an atom to be all the points that lie nearest to it.", "In its projected form, r²SCAN sees the spin density only along the direction that is being tested, so a tilt of the spins away from that direction has no exchange field.", "The finest k-mesh has 1,960 points. The directions' energies are summed on it by tetrahedra, which have no smearing but converge more slowly with the k-mesh. The density, the spin and orbital moments and the elements' shares have a Gaussian smearing of 0.1 eV. The PAW data and the cutoff, of 561 eV, are the defaults of the DFT code."]}, "run_times": {"this_property": ["r²SCAN single point (10 atoms, 245 k-points, spin-polarised): 18 s on 8 vCPUs (Intel Xeon).", "NumPy and SciPy, dipolar sum over the spin density: 3 s on 8 vCPUs (Intel Xeon).", "r²SCAN single point with force-theorem magnetic anisotropy, continued from the converged state (10 atoms, 245 k-points, 1,960-point k-mesh for the non-self-consistent bands, spin-polarised): 5.0 min on 8 vCPUs (Intel Xeon).", "Together these used 43 vCPU-minutes."]}}